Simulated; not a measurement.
{"formula": "Y2ZnSe4", "space_group": "Fd-3m", "property": "point defect", "of": {"defect": "Tb on Y's site"}, "method": {"name": "r²SCAN+rVV10 supercell at one k-point, searched from several starting structures in PBEsol, corrected for its size, and set against HSE06's band edges, with the 4f electrons of Tb held in the core, as many as Tb³⁺ has", "program": "VASP 6.6.1, with our DFT code for the band edges and the permittivity, and pydefect 0.10.1 for the correction", "known_error": "This sort of defect wasn't checked systematically, but donors' levels deeper than 0.1 eV were 0.4 eV from measured ones on average, and anion vacancies' 0.6 eV; any level at which the 4f shell of Tb gains or loses an electron is missing, and so is any charge that needs one; formation energies were 0.5 eV off for Schottky and Frenkel pairs, nearly all in halides, and a like calculation of neutral oxygen vacancies was 0.8 eV off."}, "notes": ["Charges from +2 to −2 were calculated, in a supercell of 56 atoms whose images lie 11.4 Å apart. There, at one mean-value k-point, away from Γ, VASP relaxed 14 defect structures with PBEsol, and then, with r²SCAN+rVV10, the best at each charge that the defect held. A relaxation stops, often at its first step in the second functional, once it is predicted to gain under 4 meV more in the first or 8 meV in the second, and that gain is counted. One that runs out of steps may have up to 50 meV left. The size correction (after Kumagai and Oba) uses a static permittivity of 14.6.", "The 4f electrons of Tb are held in the core, so any band edge, level or trapping that they would bring is left out.", "An electron that might trap itself beside it wasn't sought. Only the nearest neighbours are listed, so longer bonds may be left out.", "The remaining notes are on the crystal's structure and ground state.", "A real form can lie above another if it is made at high pressure or temperature. DFT can also misrank two forms, as r²SCAN puts rutile above anatase, and hcp Co above bcc."], "caution": "Some of these results are doubtful; see the notes after them.", "structure": {"origin_choice": 2, "cell": {"a": 11.412}, "sites": [["Y", "16c", 0, 0, 0], ["Zn", "8b", 0.375, 0.375, 0.375], ["Se", "32e", 0.2492, 0.2492, 0.2492]], "relaxed_in": "r²SCAN+rVV10", "starting_structure": "a calculated one from the Materials Project"}, "values": {"host_band_gap_eV": 1.06, "stable_charges": [0], "transition_levels": [], "formation_energy_with_fermi_level_at_valence_band_top_eV": {"0": 0.11}, "formation_energy_with_fermi_level_in_mid_gap_eV": 0.11, "growth_for_these_energies": {"favours_the_defect": "most", "chemical_potentials_from_elements_at_0_K_eV": {"Tb": -5.07, "Y": -5.02}, "in_equilibrium_with": ["the phases into which the crystal would decompose, in its place", "solid Y₂Se₃ from the Materials Project", "solid Tb₂Se₃ from the Materials Project"]}}, "ground_state": {"method": "r²SCAN+rVV10", "program": "our DFT code", "energy_above_hull_meV_per_atom": 47, "magnetic_order": "none"}, "notes_on_the_results": {"notes": ["Aligned by the mean electrostatic potential, HSE06's valence-band top lies 0.28 eV below r²SCAN+rVV10's, and its conduction-band bottom 0.16 eV above r²SCAN+rVV10's, whose gap is 0.62 eV with the supercell's settings. Unless it is said below, a deep level stays put while those edges move, so its depth changes by that edge's shift.", "The defect is neutral at every Fermi level, with no level in the gap.", "At a charge of 0, it has 6 Se at 2.85 Å, where Y had 6 Se at 2.84 Å.", "These energies put the crystal 47 meV per atom above its competing phases of other formulas, so it is taken as level with them, which narrows the chemical potentials' range or fixes them.", "The remaining notes are on the crystal's structure and ground state.", "Another structure of this formula, one built by analogy with a form of Y₂ZnS₄, in space group Pnma, lies 24 meV per atom below the crystal.", "At its size, the gap in r²SCAN+rVV10 is typically 20 to 40% too narrow, by our tests, and can be under half the real one."]}, "run_times": {"this_property": ["Our DFT code, r²SCAN single point, 2 runs (14 atoms): 7 s (3×3×3 k-mesh) and 12 s (5×5×5 k-mesh) on 4 vCPUs (AMD EPYC).", "Our DFT code, r²SCAN single point with band energies, 2 runs (14 atoms, 4×4×4 k-mesh): 11 s (bands at 2 k-points) and 21 s (bands at 32 k-points) on 4 vCPUs (AMD EPYC).", "Our DFT code, HSE06 single point (14 atoms, 4×4×4 k-mesh): 40 s on 16 vCPUs (Intel Xeon).", "Our DFT code, r²SCAN single point with band energies (14 atoms, 4×4×4 k-mesh, bands at 4 k-points): 13 s on 4 vCPUs (Intel Xeon).", "Our DFT code, r²SCAN DFPT Γ-point phonons, permittivity and Born charges with their ground state (14 atoms, 5×5×5 k-mesh, 7×7×7 k-mesh for the density and further k-points of its own for the field's response): 74 s on 16 vCPUs (AMD EPYC).", "pydefect, finite-size charge corrections, 11 runs: 2 to 3 s each on 4 vCPUs (Intel Xeon), summing to 28 s.", "Its runs, timed or not, include those on the perfect crystal, and any on an element, but not those behind its hull of competing phases."]}}